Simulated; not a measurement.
{"formula": "Ba2Pd4GeSb3", "space_group": "P-4m2", "property": "electric field gradients and quadrupole couplings", "method": {"name": "r²SCAN", "program": "our DFT code", "known_error": "In our tests on 74 crystals, 83 quadrupole couplings of various elements lay typically 10% from the measured ones, and within 25% four times in five, though small ones can be far off."}, "notes": ["The gradients are for atoms at rest. Vzz is the tensor's principal value of largest size. A coupling is the size of eQVzz/h, for the isotope's tabulated quadrupole moment Q (Stone, IAEA, INDC(NDS)-0833, 2021). A site's number counts its element's sites in the structure's order.", "Spin–orbit coupling is left out, which can move the gradients at and beside Sb. In our tests it moved some heavy elements' by next to nothing, and Bi's in Bi₂Se₃ by over half."], "caution": "Some of these results are doubtful; see the notes after them.", "structure": {"cell": {"a": 4.701, "c": 10.726}, "sites": [["Ba", "2g", 0, 0.5, 0.2516], ["Pd", "1a", 0, 0, 0], ["Pd", "1b", 0.5, 0.5, 0], ["Pd", "2g", 0, 0.5, 0.6172], ["Ge", "1c", 0.5, 0.5, 0.5], ["Sb", "1d", 0, 0, 0.5], ["Sb", "2g", 0, 0.5, 0.874]], "relaxed_in": "r²SCAN", "starting_structure": "a calculated one from the Alexandria database"}, "values": {"sites": {"Ba": {"Vzz_1e21_V_per_m2": 1.33, "asymmetry": 0.64, "isotope": "137Ba", "quadrupole_coupling_size_MHz": 7.61, "highest_NQR_line_MHz": 4.06}, "Pd1": {"Vzz_1e21_V_per_m2": 1.92, "asymmetry": 0.0, "isotope": "105Pd", "quadrupole_coupling_size_MHz": 30.7, "highest_NQR_line_MHz": 9.2}, "Pd2": {"Vzz_1e21_V_per_m2": 1.43, "asymmetry": 0.0, "isotope": "105Pd", "quadrupole_coupling_size_MHz": 22.8, "highest_NQR_line_MHz": 6.84}, "Pd3": {"Vzz_1e21_V_per_m2": 2.7, "asymmetry": 0.49, "isotope": "105Pd", "quadrupole_coupling_size_MHz": 43.2, "highest_NQR_line_MHz": 12.4}, "Ge": {"Vzz_1e21_V_per_m2": -11.5, "asymmetry": 0.0, "isotope": "73Ge", "quadrupole_coupling_size_MHz": 54.5, "highest_NQR_line_MHz": 9.09}, "Sb1": {"Vzz_1e21_V_per_m2": -18.6, "asymmetry": 0.0, "Vzz_axis": "along c", "isotope": "121Sb", "quadrupole_coupling_size_MHz": 244, "highest_NQR_line_MHz": 73.2}, "Sb2": {"Vzz_1e21_V_per_m2": 6.28, "asymmetry": 0.37, "Vzz_axis": "along c (towards a neighbouring Pd)", "isotope": "121Sb", "quadrupole_coupling_size_MHz": 82.5, "highest_NQR_line_MHz": 24.1}}}, "ground_state": {"method": "r²SCAN", "program": "our DFT code", "energy_above_hull_meV_per_atom": 16, "magnetic_order": "none"}, "notes_on_the_results": {"notes": ["By Löwdin's projections, Sb1's p orbital along the axis of Vzz holds 1.25 electrons, and the two across it 1.06 each on average; Sb2's p orbital along the axis of Vzz holds 1.13 electrons, and the two across it 1.19 each on average. These counts move charge from anions to cations, so they compare only between sites with like neighbours, and to about 0.03 electron. In our tests an imbalance of under 0.2 electron followed the gradient poorly.", "The gradient at Pd1, Pd2 and Pd3 is what is left of large parts that cancel. In our repeats of gradients over 0.3 × 10²¹ V/m² that passed our other checks, our DFT code's and VASP's sizes differed by over a quarter at 3 of 36 sites of Pd and 12 of 55 of Pt.", "At Ba, Pd1, Pd2, Pd3 and Ge, a coarser mesh of k-points may change the gradient by up to a quarter, or by 0.04 × 10²¹ V/m² where it is small."]}, "run_times": {"this_property": ["Our DFT code, r²SCAN single point with electric field gradients (10 atoms, 1,620 k-points): 40 s on 16 vCPUs (AMD EPYC).", "Our DFT code, r²SCAN single point with electric field gradients (10 atoms, 768 k-points): 54 s on 4 vCPUs (AMD EPYC).", "Our DFT code, r²SCAN single point (10 atoms, 384 k-points): 50 s on 4 vCPUs (AMD EPYC).", "Together these used 18 vCPU-minutes."]}}